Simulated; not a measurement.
{"formula": "Sc8Fe2Pt", "space_group": "C2/m", "property": "magnetic ground state among collinear orders", "method": {"name": "r²SCAN", "program": "dft", "known_error": "On metals of V to Ni other than oxides and halides in our tests, it told rightly whether a magnet has a net moment or is an antiferromagnet in 82 of 96, made strong magnets' net moments 14% too large on average, and gave moments to 13 of 22 that have no magnetic order. Its competing phases and elements may have used any of our builds. Put on one zero, their energies agreed within 0.13 meV per atom in nine of ten, but about one magnetic run in fifty ended in another state."}, "notes": ["The moments are spins alone, and a site's is that within a sphere whose radius is about 0.4 of its atom's shortest bond.", "A label such as Sc2 counts that element's sites, in the structure's order.", "The values with spin–orbit coupling rest on a further run, with no atom moved and the spins started along c. All the others leave it out.", "r²SCAN puts the magnetic metals Cr, Fe and Co too low in energy beside many of their compounds, so one that has been made can seem unstable, most of all where that element is among its competing phases.", "Plain r²SCAN's moments in the antiferromagnetic metals that we tested were about right where the measured ones are large, but 1 to 2 μB too high where those are about 2 μB or less. Plain r²SCAN also gives moments, small or large, to many metals that have no magnetic order."], "caution": "Some of these results are doubtful; see the notes after them.", "values": {"magnetic_order": "antiferromagnetic", "kind_of_order_is_decided_in_this_method": true, "net_moment_μB_per_formula_unit": 0.0, "site_moments_μB": {"Sc2": [0.27, -0.27], "Sc3": [0.26, -0.26], "Fe": [1.94, -1.94]}, "with_spin_orbit": {"sizes_of_spin_moments_μB": {"Sc": {"from": 0.0, "to": 0.27}, "Fe": 1.94}}, "without_it_on_the_same_k_points": {"sizes_of_spin_moments_μB": {"Sc": {"from": 0.0, "to": 0.27}, "Fe": 1.94}}, "list_of_orders": [{"order": "the ground state's order (spins opposed in none of the Fe–Fe pairs at 4.21 Å, none at 4.31 Å and all at 5.05 Å)", "energy_meV_per_magnetic_atom": -24}, {"order": "spins opposed in none of the Fe–Fe pairs at 4.21 Å, half at 4.31 Å and all at 5.05 Å", "energy_meV_per_magnetic_atom": -17.5}, {"order": "spins opposed in none of the Fe–Fe pairs at 4.21 Å, all at 4.31 Å and all at 5.05 Å", "energy_meV_per_magnetic_atom": -15.8}, {"order": "spins opposed in all of the Fe–Fe pairs at 4.21 Å, none at 4.31 Å and all at 5.05 Å", "energy_meV_per_magnetic_atom": -14.8}, {"order": "parallel spins on Fe", "energy_meV_per_magnetic_atom": 0}]}, "structure": {"cell": {"a": 7.98, "b": 11.799, "c": 5.044, "beta": 106.81}, "sites": [["Sc", "4g", 0, 0.2236, 0], ["Sc", "4i", 0.3675, 0, 0.1856], ["Sc", "8j", 0.1995, 0.1309, 0.595], ["Fe", "4h", 0, 0.3143, 0.5], ["Pt", "2a", 0, 0, 0]], "relaxed_in": "r²SCAN", "starting_structure": "a calculated one from the Alexandria database"}, "ground_state": {"method": "r²SCAN", "program": "dft", "energy_above_hull_meV_per_atom": 167}, "notes_on_the_results": {"notes": ["By their coarse meshes of k-points, the list's energies can be several meV off.", "Spins are parallel out to 4.38 Å, and opposed in all of the Fe–Fe pairs at 5.04 Å and in all at 5.66 Å. The spins form alternating (001) layers, 4.8 Å apart.", "This is the lowest state found from 18 collinear starts. The list's distances and energies, per Fe, are from rougher runs with fewer k-points, on the structure relaxed from parallel spins. With the two compared states relaxed and with the full k-points, this state lies 29 meV per Fe below the state whose large Fe spins are parallel. The list leaves out further states, from −13.8 up."]}}